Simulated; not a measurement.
{"formula": "AuSc4Se3", "space_group": "P2/c", "property": "Bader charges", "method": {"name": "r²SCAN, with Bader's analysis of the density", "program": "our DFT code", "known_error": "In our tests on over 100 crystals, our DFT code's and VASP's mean charges of an element differed by 0.01 e in the median, and by about 0.3 e at most, in perchlorates, where our DFT code's match a calculation with all the electrons."}, "notes": ["A Bader charge is not an oxidation state: in a salt it's usually smaller, and in an alloy it also counts how the atoms share the space.", "Our own script averages the atoms' charges, and gives any maximum of the density on a bond between two like atoms of a non-metal or metalloid to those atoms.", "Electrons between the atoms, as in an electride, count as an atom's unless the density has a maximum there.", "The values leave out spin–orbit coupling."], "structure": {"cell": {"a": 6.851, "b": 7.782, "c": 6.617, "beta": 109.24}, "sites": [["Au", "2e", 0, 0.118, 0.25], ["Sc", "4g", 0.2432, 0.3672, 0.4956], ["Sc", "4g", 0.2504, 0.1265, 0.0011], ["Se", "2e", 0, 0.6215, 0.25], ["Se", "2f", 0.5, 0.3823, 0.25], ["Se", "2f", 0.5, 0.8727, 0.25]], "relaxed_in": "r²SCAN", "starting_structure": "a calculated one from the Alexandria database"}, "values": {"mean_charges_e": {"Au": -2.04, "Sc": 1.63, "Se": -1.49}, "mean_basin_volumes_Å3": {"Au": 32.8, "Sc": 11.4, "Se": 29.4}}, "ground_state": {"method": "r²SCAN", "program": "our DFT code", "energy_above_hull_meV_per_atom": 38, "magnetic_order": "none"}, "run_times": {"this_property": ["Our DFT code, r²SCAN single point with Bader charges (16 atoms, 300 k-points): 52 s on 16 vCPUs (Intel Xeon)."]}}